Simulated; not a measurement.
{"formula": "BaBe2(BO3)2", "space_group": "C2/c", "property": "refractive index and optical absorption", "method": {"name": "r²SCAN by independent particles, moved to HSE06's gap, without excitons, local fields, phonons or spin–orbit coupling", "program": "dft", "known_error": "In our tests on 54 crystals with direct gaps over 1.2 eV, it missed the refractive index measured below the gap by 3% on average, while Abbe numbers were about a quarter too high, and absorption near the edge was often only half the measured."}, "notes": ["The onsets share the error of HSE06's gap. In our tests on 19 crystals other than halides to which it gave over 6 eV, HSE06 missed the measured gap, mostly an edge of absorption, by 0.65 eV on average, and was usually too narrow.", "Coordinates of k are in the reciprocal axes of the conventional cell.", "The remaining notes are on the crystal's structure and ground state.", "The gap in r²SCAN is typically 20 to 30% too narrow, by our tests."], "structure": {"cell": {"a": 11.588, "b": 4.548, "c": 9.413, "beta": 110.39}, "sites": [["Ba", "4e", 0, 0.0298, 0.25], ["Be", "8f", 0.2493, 0.4459, 0.8409], ["B", "8f", 0.1567, 0.4306, 0.5406], ["O", "8f", 0.1333, 0.4566, 0.8987], ["O", "8f", 0.1346, 0.1399, 0.5582], ["O", "8f", 0.2073, 0.3973, 0.1699]], "relaxed_in": "r²SCAN", "starting_structure": "a calculated one from the Open Quantum Materials Database"}, "values": {"refractive_index_at_long_wavelengths": 1.67, "electronic_permittivity": 2.79, "refractive_index_at_589_nm": 1.68, "refractive_index_at_589_nm_by_polarisation": {"along a": 1.65, "along b": 1.69, "perpendicular to the ab plane": 1.7}, "birefringence_at_long_wavelengths": 0.051, "birefringence_at_589_nm": 0.053, "abbe_number": 77, "onset_of_direct_absorption_at_1_per_μm_eV": 7.76, "onset_above_band_gap_eV": 0.32, "onset_of_direct_absorption_at_10_per_μm_eV": 8.48, "direct_absorption_at_589_nm_per_μm": 0, "efficiency_of_an_ideal_solar_cell_0.5_μm_thick_by_direct_absorption_percent": 0.0}, "ground_state": {"method": "r²SCAN", "program": "dft", "energy_above_hull_meV_per_atom": 0, "magnetic_order": "none"}, "notes_on_the_results": {"notes": ["Every transition is moved up by 1.13 eV, which makes the least direct gap 7.58 eV, as in HSE06. The band gap in HSE06 is 7.44 eV, and without phonons nothing is absorbed between the two.", "The transition across r²SCAN's least direct gap, at the zone-boundary point k = (0.5, 0.5, 0), is weak: its Kane energy 2|p|²/m is 0.02 eV, as a mean over polarisations. That is summed over the 2 transitions within about 0.03 eV of the lowest. The first transition at that point whose mean Kane energy is 1 eV or more lies 2.25 eV higher.", "Some polarisation reaches 1 per μm at 7.70 eV, and at 7.86 eV all of them do, a spread of 0.16 eV. The first polarisation lies at 6° from c and the last at 40° from a, 76° apart.", "Up to 15 eV, the mean ε₂, smoothed by 0.1 eV, has a peak of 4.4 at 10.5 eV."]}, "run_times": {"this_property": ["HSE06 single point with band energies (22 atoms, 24 k-points, bands at 4 k-points): 14 s on 16 vCPUs (Intel Xeon).", "r²SCAN single point with independent-particle optics (22 atoms, 72 k-points, 36-point k-mesh for the optics, 125 bands, k·p interpolation between the k-points): 65 s on 4 vCPUs (Intel Xeon).", "r²SCAN single point with independent-particle optics (22 atoms, 72 k-points, 1 k-point for the optics, 50 empty bands): 24 s on 4 vCPUs (Intel Xeon).", "Together these used 9.7 vCPU-minutes."]}}